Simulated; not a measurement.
{"formula": "Sc5TeSe4", "space_group": "Immm", "property": "orbital make-up of the electronic states", "method": {"name": "r²SCAN, with Löwdin's projections of the states", "program": "our DFT code", "known_error": "In our tests on 61 crystals, our DFT code and VASP agreed within 0.05 eV on a centre and 1 point on a share nine times in ten, but another choice of orbitals often changes a share by 10 to 60% of itself, and typically moves a centre by 0.1 eV, or by 0.3 for an early metal's d and 0.7 for a metal's p."}, "notes": ["Our DFT code projects the states on free atoms' orbitals, made orthogonal by Löwdin's method, and our own script averages over energy, so counts and shares are approximate.", "A shell's centre is the mean energy of the middle 80% of its filled states, over all its element's atoms, and its marks are the means around their 10% and 90% points. Its count includes its share of the bonds, so a formally empty shell has one too.", "Energies are from the Fermi level, and states are counted down to −17 eV. A shell may have gaps between its marks, so its centre is a mean and needn't be a level. Weight in a distant band can pull a mark far out, and the centre too.", "Densities of states are of both spins, and are converged to about 5%, except beside narrow peaks and in dips. Those at the Fermi level are averaged over about 0.1 eV, so beside a steep edge they take in its tail.", "The rest of the states lies in shells that aren't named, such as most elements' outer s, or in no orbital, as between the atoms. Most metals' empty p shells aren't projected on, so their neighbours' counts and shares take in part of that weight.", "The d shell of Sc is wide enough to take in part of the neighbours' states, so its weight in the filled states and at the Fermi level can be too high.", "These states are calculated without spin–orbit coupling, which would split Se 4p and Te 5p."], "structure": {"cell": {"a": 3.916, "b": 5.567, "c": 19.623}, "sites": [["Sc", "2a", 0, 0, 0], ["Sc", "4i", 0, 0, 0.199], ["Sc", "4i", 0, 0, 0.3886], ["Te", "2d", 0.5, 0, 0.5], ["Se", "4j", 0.5, 0, 0.1003], ["Se", "4j", 0.5, 0, 0.2955]], "relaxed_in": "r²SCAN", "starting_structure": "a calculated one from the Alexandria database"}, "values": {"filled_shells": {"Sc 3d": {"electrons_per_atom": 2.0, "centre_eV": -3.14, "lower_mark_eV": null, "upper_mark_eV": -0.2}, "Te 5s": {"electrons_per_atom": 1.7, "centre_eV": -13.18, "lower_mark_eV": -13.4, "upper_mark_eV": -12.3}, "Te 5p": {"electrons_per_atom": 4.7, "centre_eV": -4.74, "lower_mark_eV": -6.5, "upper_mark_eV": -3.4}, "Se 4p": {"electrons_per_atom": 4.8, "centre_eV": -5.29, "lower_mark_eV": -6.6, "upper_mark_eV": -4.1}}, "states_at_the_fermi_level_per_eV_per_atom": 0.64, "mean_states_per_eV_per_atom_in_ranges_from_the_fermi_level": {"−1.5 to 0 eV": 0.32, "−0.3 to 0 eV": 0.57, "0 to 0.3 eV": 0.78, "0 to 1.5 eV": 1.5}, "shares_at_the_fermi_level_percent": {"Sc 3d": 87, "Se 4p": 4, "Te 5p": 1, "the rest": 7}, "states_at_the_fermi_level_per_eV_per_atom_of_its_element": {"Sc 3d": 1.12, "Te 5s": 0.008, "Te 5p": 0.073, "Se 4p": 0.066}}, "ground_state": {"method": "r²SCAN", "program": "our DFT code", "energy_above_hull_meV_per_atom": 74, "magnetic_order": "none"}, "notes_on_the_results": {"notes": ["Part of Sc 3d lies far down, among the s bands, which pull its lower mark down to −8.7 eV, so that isn't given as a value.", "Within 1.5 eV of the Fermi level the density of states, per eV and atom and averaged over about 0.1 eV, is highest (2.75) at the upper end of that range. Within 1.5 eV of the Fermi level it is lowest (0.100) at the lower end of that range."]}, "run_times": {"this_property": ["Our DFT code, r²SCAN single point with density of states (10 atoms, 9×9×9 k-mesh, 17×17×17 k-mesh for the density of states): 62 s on 16 vCPUs (AMD EPYC)."]}}